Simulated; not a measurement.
{"material": "amorphous HfTiO₄ on InGaAs₂", "family": "amorphous insulators on silicon, germanium and other cubic channels", "design": {"channel": "InGaAs2", "host": "Ti", "guest": "Hf", "share": 0.5, "nitrogen": 0}, "what": "one cell of amorphous HfTiO₄", "formula": "Hf17Ti17O68", "method": "Quenched from the melt with the learned potential PET-MAD, which also gave the vibrations, and relaxed with its cell in r²SCAN (our DFT code). The gap with vibrations is from one snapshot, so its difference from the gap at rest is noisy. A gap is at Γ. It passes over one filled level for every 20 anions, and up to as many empty ones that are spread over fewer than ten atoms. The optical permittivity is from r²SCAN in VASP.", "check_against_measurements": {"summary": "This method failed its check, against internal photoemission from one group on 12 channels and photoemission from seven groups on silicon. Between channels, a change in the insulator's conduction edge over the channel's valence edge was 0.68 eV off (root mean square), where 0.5 was allowed and predicting no change gives 0.70. A change of insulator was 0.69 eV off for electrons, against 0.64, and 0.87 for holes, against 0.92. Without silica, both were about twice as far off as predicting no change. Against internal photoemission, the conduction edges of insulators other than silica lay 0.5 eV too low on silicon, on average, and 0.5 eV too high on germanium. Barriers for holes were 0.7 eV too high on average, and Al₂O₃'s and HfO₂'s on silicon 0.9 to 2.3 eV too high. Nine of the alloy channels weren't compared, SiGe among them. The channel's gap, which the barrier for electrons subtracts, is unchecked, as are the density, the permittivity and the bonds.", "properties": {}}, "caveats": ["By our own rule, a cell is partly crystallised if its cations' strongest Bragg peak is over half a perfect crystal's. Glassy ones have 0.15 to 0.4 of it, and some lie between.", "The hybrid's gaps of these glasses can miss those of real films by about 2 eV either way. Silica's is 9.9 eV against a measured 8.9 (Afanas'ev and Stesmans, 2000)."], "quench_ps": 13.8, "partly_crystallised": false, "density_g_cm3": 6.201, "optical_permittivity_zz": 4.388, "gap_ev": {"r2scan": 3.611, "hse06": 4.793, "dielectric_dependent_pbe0": 5.349, "dielectric_dependent_pbe0_with_vibrations": 5.184}, "cations": {"Hf": {"anions_around": 6.471, "median_bond_angstrom": 2.11}, "Ti": {"anions_around": 5.353, "median_bond_angstrom": 1.915}}, "largest_force_left_ev_angstrom": 0.041, "structure_from_learned_potential": {"lattice_angstrom": [[10.993, 0.0, 0.0], [0.0, 10.993, 0.0], [0.0, 0.0, 10.993]], "sites_fractional": [["O", 0.0501, 0.7615, 0.744], ["O", 0.5996, 0.4834, 0.4808], ["O", 0.8855, 0.455, 0.8198], ["O", 0.7821, 0.7488, 0.133], ["Ti", 0.3804, 0.5114, 0.7549], ["O", 0.6189, 0.7614, 0.4771], ["O", 0.3684, 0.5089, 0.3911], ["O", 0.0781, 0.1284, 0.6694], ["O", 0.4389, 0.2884, 0.4048], ["Ti", 0.1151, 0.4542, 0.1844], ["Hf", 0.6067, 0.0448, 0.8243], ["Hf", 0.3272, 0.3782, 0.0238], ["O", 0.0663, 0.3129, 0.5004], ["O", 0.2709, 0.9779, 0.0919], ["Hf", 0.2584, 0.3621, 0.432], ["O", 0.0002, 0.7194, 0.2664], ["O", 0.6145, 0.2239, 0.9346], ["Hf", 0.743, 0.8289, 0.598], ["Ti", 0.9629, 0.3722, 0.6163], ["O", 0.7563, 0.3792, 0.0338], ["O", 0.9577, 0.8936, 0.0776], ["O", 0.8739, 0.2508, 0.6798], ["O", 0.6676, 0.3914, 0.7285], ["O", 0.6882, 0.9423, 0.9881], ["Hf", 0.3581, 0.8549, 0.2081], ["O", 0.1087, 0.7382, 0.0392], ["Hf", 0.463, 0.1427, 0.5306], ["Ti", 0.9729, 0.2022, 0.091], ["O", 0.2626, 0.1062, 0.8282], ["O", 0.0158, 0.5511, 0.6188], ["O", 0.3872, 0.7605, 0.0526], ["O", 0.8743, 0.9588, 0.6268], ["O", 0.53, 0.1442, 0.6938], ["O", 0.855, 0.7633, 0.4403], ["Ti", 0.307, 0.9872, 0.9307], ["Hf", 0.5301, 0.4291, 0.316], ["O", 0.1001, 0.1247, 0.1455], ["Hf", 0.0273, 0.8654, 0.3823], ["Ti", 0.8285, 0.437, 0.1825], ["Ti", 0.951, 0.7102, 0.1091], ["Ti", 0.2846, 0.8696, 0.4733], ["O", 0.3748, 0.9885, 0.5302], ["Hf", 0.0897, 0.1181, 0.4852], ["O", 0.2695, 0.4918, 0.6174], ["O", 0.9964, 0.9953, 0.8607], ["Ti", 0.0417, 0.4058, 0.892], ["Ti", 0.5884, 0.0152, 0.2813], ["Hf", 0.9233, 0.6311, 0.7824], ["Ti", 0.5615, 0.8166, 0.0093], ["O", 0.9046, 0.7337, 0.9238], ["O", 0.9549, 0.3313, 0.2069], ["O", 0.9655, 0.533, 0.1014], ["O", 0.3904, 0.7741, 0.367], ["O", 0.8378, 0.4624, 0.5339], ["O", 0.2256, 0.1709, 0.3809], ["O", 0.1352, 0.9392, 0.5224], ["O", 0.5097, 0.5747, 0.6633], ["O", 0.3244, 0.7379, 0.5715], ["O", 0.9732, 0.0378, 0.3802], ["O", 0.7718, 0.6626, 0.6755], ["O", 0.8161, 0.5651, 0.2985], ["O", 0.2361, 0.5407, 0.1071], ["Ti", 0.6191, 0.2802, 0.0937], ["Hf", 0.9563, 0.5949, 0.4297], ["O", 0.4884, 0.3837, 0.1321], ["Ti", 0.6813, 0.5069, 0.6216], ["O", 0.3538, 0.2009, 0.0512], ["O", 0.9427, 0.2582, 0.9308], ["O", 0.6903, 0.3582, 0.2498], ["O", 0.3933, 0.5257, 0.9299], ["O", 0.6055, 0.1391, 0.1774], ["O", 0.1339, 0.3518, 0.0247], ["O", 0.552, 0.8467, 0.1984], ["O", 0.1992, 0.8848, 0.3099], ["O", 0.4681, 0.9487, 0.9123], ["O", 0.2415, 0.3397, 0.2326], ["O", 0.6383, 0.9082, 0.7133], ["O", 0.7782, 0.1099, 0.8171], ["O", 0.0944, 0.495, 0.3465], ["O", 0.6067, 0.6995, 0.9325], ["Hf", 0.7718, 0.2954, 0.8512], ["Ti", 0.9258, 0.0734, 0.731], ["O", 0.2986, 0.2424, 0.5885], ["O", 0.218, 0.8561, 0.8837], ["O", 0.32, 0.3473, 0.8271], ["O", 0.0951, 0.5606, 0.8674], ["Hf", 0.4665, 0.6449, 0.4778], ["O", 0.2975, 0.6551, 0.7815], ["Hf", 0.2605, 0.6664, 0.9631], ["Hf", 0.1721, 0.6541, 0.6419], ["Ti", 0.2257, 0.2346, 0.7361], ["Hf", 0.7035, 0.7327, 0.299], ["O", 0.4109, 0.0234, 0.2707], ["O", 0.5643, 0.6121, 0.2947], ["O", 0.5996, 0.0698, 0.4336], ["O", 0.0944, 0.7153, 0.4819], ["Hf", 0.2717, 0.1384, 0.1991], ["O", 0.7443, 0.9315, 0.2721], ["O", 0.8415, 0.1104, 0.1084], ["Ti", 0.8045, 0.9455, 0.1082], ["Ti", 0.042, 0.8466, 0.9068], ["O", 0.0926, 0.347, 0.7467]]}, "structure_after_r2scan": {"lattice_angstrom": [[10.924, 0.091, -0.076], [0.091, 11.077, -0.042], [-0.076, -0.042, 10.925]], "sites_fractional": [["O", 0.0485, 0.756, 0.7443], ["O", 0.6005, 0.4905, 0.48], ["O", 0.8834, 0.4538, 0.8191], ["O", 0.7804, 0.752, 0.132], ["Ti", 0.385, 0.5079, 0.7559], ["O", 0.6166, 0.7642, 0.4752], ["O", 0.3679, 0.5122, 0.3888], ["O", 0.0785, 0.1291, 0.6688], ["O", 0.4423, 0.2943, 0.4123], ["Ti", 0.1177, 0.4534, 0.1863], ["Hf", 0.6058, 0.0451, 0.826], ["Hf", 0.3299, 0.378, 0.0202], ["O", 0.066, 0.3128, 0.4983], ["O", 0.2741, 0.9802, 0.0888], ["Hf", 0.262, 0.3663, 0.4379], ["O", 0.9997, 0.7207, 0.2663], ["O", 0.6148, 0.2238, 0.9346], ["Hf", 0.7417, 0.829, 0.5966], ["Ti", 0.962, 0.3707, 0.6152], ["O", 0.7562, 0.3783, 0.033], ["O", 0.9575, 0.8924, 0.0779], ["O", 0.8727, 0.2511, 0.6784], ["O", 0.6631, 0.3908, 0.7271], ["O", 0.6854, 0.9435, 0.9898], ["Hf", 0.3573, 0.8569, 0.2092], ["O", 0.1088, 0.7365, 0.0394], ["Hf", 0.4606, 0.1414, 0.5302], ["Ti", 0.9702, 0.2026, 0.091], ["O", 0.2612, 0.1053, 0.8351], ["O", 0.016, 0.5489, 0.6171], ["O", 0.3876, 0.7608, 0.0526], ["O", 0.8745, 0.9583, 0.6215], ["O", 0.5262, 0.1439, 0.6948], ["O", 0.8526, 0.7646, 0.4383], ["Ti", 0.3052, 0.9776, 0.9264], ["Hf", 0.5299, 0.4321, 0.3153], ["O", 0.1011, 0.1256, 0.1417], ["Hf", 0.0242, 0.8684, 0.3827], ["Ti", 0.8282, 0.4377, 0.1813], ["Ti", 0.9491, 0.7088, 0.1088], ["Ti", 0.2841, 0.8699, 0.4768], ["O", 0.3753, 0.9871, 0.5344], ["Hf", 0.0946, 0.1205, 0.4832], ["O", 0.2706, 0.4879, 0.6114], ["O", 0.9955, 0.9918, 0.8573], ["Ti", 0.0401, 0.405, 0.895], ["Ti", 0.5901, 0.0172, 0.2828], ["Hf", 0.9235, 0.6278, 0.7826], ["Ti", 0.5617, 0.8158, 0.0089], ["O", 0.9026, 0.7331, 0.9227], ["O", 0.9577, 0.3333, 0.2062], ["O", 0.9654, 0.5329, 0.0995], ["O", 0.3904, 0.7766, 0.3687], ["O", 0.8352, 0.4627, 0.5352], ["O", 0.2334, 0.1692, 0.3826], ["O", 0.134, 0.9407, 0.523], ["O", 0.509, 0.5767, 0.6647], ["O", 0.3232, 0.7368, 0.5733], ["O", 0.9776, 0.0428, 0.3759], ["O", 0.7712, 0.6642, 0.6746], ["O", 0.8157, 0.5675, 0.2962], ["O", 0.2393, 0.5371, 0.1049], ["Ti", 0.6206, 0.2802, 0.0949], ["Hf", 0.9545, 0.5976, 0.4299], ["O", 0.4909, 0.3877, 0.1317], ["Ti", 0.6819, 0.5084, 0.6234], ["O", 0.3612, 0.2063, 0.0591], ["O", 0.9432, 0.2567, 0.9299], ["O", 0.6934, 0.3599, 0.2508], ["O", 0.4004, 0.5243, 0.9293], ["O", 0.6048, 0.1424, 0.1817], ["O", 0.1372, 0.3503, 0.0247], ["O", 0.5531, 0.8471, 0.2006], ["O", 0.197, 0.8839, 0.3097], ["O", 0.4681, 0.9439, 0.9067], ["O", 0.2394, 0.3405, 0.2393], ["O", 0.6408, 0.9094, 0.7147], ["O", 0.7772, 0.1101, 0.813], ["O", 0.0937, 0.4992, 0.3472], ["O", 0.6079, 0.6984, 0.9319], ["Hf", 0.7699, 0.2946, 0.8481], ["Ti", 0.9252, 0.0721, 0.7273], ["O", 0.2958, 0.2391, 0.5915], ["O", 0.2162, 0.8483, 0.8812], ["O", 0.3215, 0.346, 0.8268], ["O", 0.0943, 0.5571, 0.8698], ["Hf", 0.4654, 0.6463, 0.4775], ["O", 0.2958, 0.6479, 0.7814], ["Hf", 0.2614, 0.6632, 0.964], ["Hf", 0.1718, 0.6507, 0.6392], ["Ti", 0.2239, 0.2316, 0.7387], ["Hf", 0.6993, 0.7338, 0.297], ["O", 0.4115, 0.0236, 0.2715], ["O", 0.5629, 0.6122, 0.2923], ["O", 0.601, 0.068, 0.4373], ["O", 0.0909, 0.7176, 0.4835], ["Hf", 0.2734, 0.1404, 0.1983], ["O", 0.7472, 0.9339, 0.2733], ["O", 0.8388, 0.1123, 0.1081], ["Ti", 0.8046, 0.9478, 0.1099], ["Ti", 0.0393, 0.8434, 0.9069], ["O", 0.0917, 0.3466, 0.7482]]}, "run_times": ["r²SCAN and HSE06 on the channel's crystal in our DFT code (8 atoms): 279 s on 16 vCPUs (AMD EPYC).", "melt, quench and vibrations of the glass with PET-MAD, 6 runs (102 atoms): 2,140 to 2,190 s each on 4 vCPUs (AMD EPYC).", "r²SCAN relaxation of the glass in our DFT code, 6 runs (102 atoms): 198 to 529 s each on 16 vCPUs (AMD EPYC, Intel Xeon).", "levels of the glass in our DFT code, once with HSE06 and twice with dielectric-dependent PBE0, 6 runs (102 atoms): 435 to 1,007 s each on 16 vCPUs (AMD EPYC, Intel Xeon).", "melt and quench of the insulator on the channel with PET-MAD, 10 runs (238 atoms): 648 to 1,437 s each on 16 vCPUs (AMD EPYC, Intel Xeon).", "r²SCAN relaxation of the stack in our DFT code, 10 runs (238 atoms): 270 to 818 s each on 16 vCPUs (AMD EPYC, Intel Xeon)."]}